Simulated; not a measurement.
{"material": "amorphous SiO₂/largely crystalline HfO₂ with an oxide layer of Y", "family": "dipole layers between amorphous silica and largely crystalline hafnia", "design": {"dopant": "Y", "codopant": null, "share": 50}, "added_cations_1e14_per_cm2": {"Y": 7.26}, "method": "Learned potentials made this structure. NEP89 quenched the two films, and PET-MAD relaxed them, and then, with every mass set to 25 u, melted the middle of the stack at 5000 K, held it at 3200 K for 4.5 ps, cooled it to 1400 K in 9 ps and then to 100 K, and relaxed it. r²SCAN at 500 eV (PAW, Γ point, dipole correction) then relaxed it for up to 12 steps, towards 0.12 eV/Å. Atoms tagged 0 stayed where the potentials put them, and those tagged 2 moved as one body. The undoped stacks' and crystalline oxides' values were calculated beforehand in the DFT code, with the same PAW files. A threshold shift is the vacuum step of a blank, which is the same stack with a layer of HfO₂, less this stack's.", "check_against_measurements": "This method missed its check: for six elements, differences between mean shifts were 0.32 V off, where 0.25 was allowed and predicting no change gives 0.44. That supports a large change's direction, and not its size. The other quantities are unchecked. Measured with Y alone, in other stacks: −0.14 V for 0.1 nm of its oxide, and −0.22 V for 0.7 nm (Zheng et al., IEEE Transactions on Electron Devices, 2022).", "limits": "There is no silicon channel, gate metal or fixed charge, and the layer was put at the interface by hand. The potentials have no explicit long-range electrostatics. PET-MAD's energies favour large dipoles more than r²SCAN's do, so it probably exaggerates differences between layers. The slab's free faces can set its gap. The melt's height is fixed by an assumed volume for each oxide, which the added thickness mostly repeats.", "note": "This is one small glass. Its step scatters from glass to glass by 0.6 to 1.2 V, depending on the layer, so only the mean of many is a prediction. A state's shares are as the DFT code divides it among the atoms, and another division would give other shares.", "zero_of_the_shifts": "The blank only adds HfO₂ to HfO₂, which should shift nothing, yet its vacuum step lies 0.26 ± 0.05 V from that of the stack with no layer, for an unknown cause. So the zero of these shifts is unsure by about that much, and those from the blank were mostly more negative than the measured ones.", "threshold_shift_of_all_cells_V": {"mean": -0.468, "standard_error": 0.07, "cells": 128, "mean_from_the_stack_with_no_layer": -0.203}, "r2SCAN": {"vacuum_step_hafnia_less_silica_eV": 0.548, "slab_gap_eV": 3.509, "highest_filled_state_shares": {"Si": 0.0, "O": 0.95, "Hf": 0.05, "Y": 0.0}, "lowest_empty_state_shares": {"Si": 0.1, "O": 0.59, "Hf": 0.05, "Y": 0.26}, "threshold_shift_V": -1.509, "largest_force_left_eV_per_angstrom": 0.074, "dopants": {"Y": {"effective_coordination_number": 4.92, "oxygen_bond_angstrom": 2.242, "share_of_its_oxygens_on_Si": 0.5, "share_of_its_oxygens_on_Hf": 0.67}}, "Si_O_Si_bridges": 41, "oxygens_on_one_Si": 14, "O_O_bonds": 0}, "structure_from_the_learned_potentials": {"cell_angstrom": [10.5, 10.5, 29.0], "elements": "Si O Si O O Si Si O Si O O O O Si O Si O O O O Si O Si O O Si Si Si O O O O Si O O Si O O O Si O O O Si O Si O O O O O O O Si Si O O O O O O O Si Si Si O Si O O Si O O Hf Hf Hf Hf Hf O O O Hf Hf O Hf Hf O O O O O O Hf O O O O O O Hf Hf O Hf O O O O O O Hf O O O Hf O Hf O Hf Hf O O O O O Hf O Hf O O O O O Hf Hf O Hf Hf O O O O O O O O O O O O Y O O Y Y Y O Y Y O O Y Y O O O", "tags": "11110010100100000000010111100001010100101010001010110011000111111111001122212222211122112112121211111212111212122212112122121212122112212111212211111111111111111111", "positions_angstrom": [[7.232, 4.778, 9.151], [5.473, 2.828, 12.243], [2.706, 4.488, 14.071], [2.177, 2.992, 13.922], [0.617, 8.298, 5.769], [5.634, 7.336, 8.449], [4.884, 3.319, 10.78], [6.863, 6.361, 8.899], [8.155, 10.292, 14.145], [8.092, 10.269, 7.845], [0.619, 5.64, 5.904], [4.733, 7.779, 9.689], [3.835, 1.949, 5.278], [0.667, 4.243, 6.734], [4.625, 6.351, 7.623], [8.202, 0.136, 6.25], [4.425, 3.103, 7.52], [7.179, 9.641, 5.439], [0.771, 4.534, 8.333], [8.822, 2.155, 8.479], [4.677, 1.736, 8.358], [5.973, 4.048, 9.875], [8.435, 2.931, 7.112], [2.915, 9.737, 9.751], [1.333, 3.562, 11.208], [2.265, 4.847, 11.364], [5.542, 3.418, 13.772], [1.352, 7.004, 6.365], [7.817, 1.752, 6.128], [5.42, 7.312, 5.277], [9.778, 3.491, 6.412], [0.451, 8.927, 10.407], [3.579, 0.453, 5.921], [10.123, 7.439, 12.36], [2.006, 3.444, 6.302], [4.209, 9.023, 10.57], [9.753, 10.49, 5.77], [1.272, 7.04, 7.998], [3.652, 8.602, 11.989], [5.799, 8.831, 5.843], [5.721, 9.796, 10.747], [2.869, 7.014, 5.816], [9.9, 2.132, 12.552], [7.788, 0.97, 8.893], [6.238, 1.427, 8.682], [0.658, 9.84, 6.266], [8.507, 4.384, 10.036], [2.009, 0.063, 5.712], [9.922, 6.618, 9.773], [0.725, 9.852, 7.875], [8.022, 0.582, 10.436], [7.645, 1.339, 14.349], [3.978, 0.544, 7.499], [3.627, 3.347, 6.124], [9.762, 7.878, 10.802], [0.9, 0.96, 10.15], [5.976, 8.555, 7.436], [4.214, 4.76, 5.525], [7.401, 4.099, 7.635], [3.792, 4.432, 11.146], [8.25, 8.492, 10.666], [4.187, 2.1, 9.91], [9.874, 6.549, 13.774], [0.786, 6.021, 9.12], [7.302, 9.744, 11.164], [2.225, 5.527, 12.881], [1.283, 10.028, 9.478], [9.907, 4.987, 13.508], [4.566, 9.791, 5.36], [4.319, 6.324, 6.02], [9.681, 9.922, 14.44], [1.859, 5.997, 10.317], [6.749, 4.419, 22.191], [9.337, 2.666, 23.29], [4.086, 9.668, 23.282], [1.557, 2.64, 18.863], [9.339, 9.665, 23.287], [8.19, 0.919, 23.715], [5.34, 6.167, 21.707], [2.618, 6.168, 21.902], [1.503, 4.419, 22.194], [4.852, 5.76, 18.87], [1.195, 9.57, 17.191], [6.414, 0.997, 16.118], [9.336, 6.164, 23.289], [5.38, 4.421, 23.666], [1.27, 7.821, 20.002], [9.383, 9.49, 18.637], [0.13, 7.921, 23.656], [2.798, 6.186, 18.206], [2.44, 5.058, 15.565], [1.503, 7.919, 22.186], [8.553, 4.289, 16.261], [8.188, 4.419, 23.718], [6.697, 8.013, 20.104], [0.129, 4.414, 23.664], [7.37, 9.57, 15.423], [10.13, 2.021, 18.614], [1.949, 6.805, 16.438], [8.358, 0.772, 18.702], [3.5, 9.753, 19.035], [6.752, 7.914, 22.188], [5.745, 7.04, 15.18], [2.616, 2.671, 21.906], [6.636, 9.982, 17.922], [4.026, 3.798, 18.882], [5.249, 2.334, 14.968], [0.091, 2.661, 21.708], [5.784, 2.788, 19.515], [7.87, 6.165, 21.896], [8.553, 6.952, 14.628], [5.337, 2.677, 21.706], [6.753, 0.919, 22.188], [2.616, 9.669, 21.894], [1.524, 9.626, 19.16], [5.379, 0.92, 23.655], [5.856, 8.467, 16.482], [5.41, 9.484, 19.512], [8.19, 7.911, 23.715], [1.633, 4.283, 20.123], [7.865, 2.67, 21.901], [2.939, 7.922, 23.713], [9.36, 5.475, 19.229], [4.086, 2.67, 23.292], [0.25, 7.029, 17.501], [1.5, 0.918, 22.188], [7.756, 2.8, 19.04], [2.939, 0.917, 23.713], [0.695, 4.242, 17.823], [0.088, 9.67, 21.702], [5.38, 7.919, 23.659], [7.171, 5.81, 15.688], [0.911, 5.904, 19.259], [2.939, 4.422, 23.723], [4.088, 6.169, 23.292], [9.209, 3.832, 18.074], [5.339, 9.664, 21.699], [6.516, 0.805, 20.029], [1.576, 0.94, 19.996], [6.254, 4.69, 19.936], [0.095, 6.164, 21.709], [8.283, 1.29, 16.864], [0.13, 0.914, 23.662], [7.862, 9.666, 21.906], [5.556, 2.09, 17.593], [2.034, 10.423, 13.842], [5.058, 7.743, 18.192], [2.526, 1.974, 17.207], [2.108, 8.323, 13.381], [4.346, 4.485, 14.061], [7.703, 7.321, 17.114], [2.696, 0.016, 15.938], [4.071, 3.469, 16.658], [1.457, 1.531, 12.487], [5.641, 5.145, 17.158], [8.949, 3.197, 14.223], [9.915, 2.836, 10.492], [0.57, 7.188, 14.746], [6.914, 4.231, 14.125], [8.528, 7.503, 19.17], [9.582, 8.643, 16.251], [4.85, 10.168, 15.973], [2.927, 8.198, 15.449], [7.514, 9.813, 12.741]]}, "structure_after_r2SCAN": {"cell_angstrom": [10.5, 10.5, 29.0], "elements": "Si O Si O O Si Si O Si O O O O Si O Si O O O O Si O Si O O Si Si Si O O O O Si O O Si O O O Si O O O Si O Si O O O O O O O Si Si O O O O O O O Si Si Si O Si O O Si O O Hf Hf Hf Hf Hf O O O Hf Hf O Hf Hf O O O O O O Hf O O O O O O Hf Hf O Hf O O O O O O Hf O O O Hf O Hf O Hf Hf O O O O O Hf O Hf O O O O O Hf Hf O Hf Hf O O O O O O O O O O O O Y O O Y Y Y O Y Y O O Y Y O O O", "tags": "11110010100100000000010111100001010100101010001010110011000111111111001122212222211122112112121211111212111212122212112122121212122112212111212211111111111111111111", "positions_angstrom": [[7.205, 4.775, 9.148], [5.33, 2.85, 12.138], [2.616, 4.516, 13.964], [2.19, 2.986, 13.838], [0.617, 8.298, 5.769], [5.634, 7.336, 8.449], [4.791, 3.362, 10.689], [6.863, 6.361, 8.899], [7.959, 10.262, 14.014], [8.092, 10.269, 7.845], [0.619, 5.64, 5.904], [4.712, 7.764, 9.675], [3.835, 1.949, 5.278], [0.667, 4.243, 6.734], [4.625, 6.351, 7.623], [8.202, 0.136, 6.25], [4.425, 3.103, 7.52], [7.179, 9.641, 5.439], [0.771, 4.534, 8.333], [8.822, 2.155, 8.479], [4.677, 1.736, 8.358], [5.912, 4.055, 9.799], [8.435, 2.931, 7.112], [2.85, 9.7, 9.706], [1.297, 3.539, 11.142], [2.181, 4.855, 11.283], [5.415, 3.488, 13.638], [1.352, 7.004, 6.365], [7.817, 1.752, 6.128], [5.42, 7.312, 5.277], [9.778, 3.491, 6.412], [0.358, 8.889, 10.358], [3.579, 0.453, 5.921], [9.882, 7.366, 12.218], [2.006, 3.444, 6.302], [4.159, 9.025, 10.518], [9.753, 10.49, 5.77], [1.272, 7.04, 7.998], [3.632, 8.627, 11.949], [5.799, 8.831, 5.843], [5.64, 9.848, 10.612], [2.869, 7.014, 5.816], [9.853, 2.098, 12.534], [7.788, 0.97, 8.893], [6.238, 1.427, 8.682], [0.658, 9.84, 6.266], [8.45, 4.367, 10.059], [2.009, 0.063, 5.712], [9.796, 6.63, 9.615], [0.725, 9.852, 7.875], [7.988, 0.587, 10.433], [7.446, 1.311, 14.137], [3.978, 0.544, 7.499], [3.627, 3.347, 6.124], [9.625, 7.86, 10.685], [0.843, 0.924, 10.166], [5.976, 8.555, 7.436], [4.214, 4.76, 5.525], [7.401, 4.099, 7.635], [3.709, 4.508, 10.973], [8.136, 8.508, 10.482], [4.126, 2.1, 9.865], [9.733, 6.491, 13.643], [0.7, 6.032, 9.082], [7.206, 9.731, 11.059], [2.119, 5.535, 12.783], [1.224, 10.003, 9.482], [9.778, 4.925, 13.378], [4.566, 9.791, 5.36], [4.319, 6.324, 6.02], [9.472, 9.896, 14.336], [1.71, 6.043, 10.318], [6.243, 4.342, 21.932], [8.831, 2.589, 23.031], [3.58, 9.591, 23.024], [1.175, 2.574, 18.642], [8.833, 9.589, 23.028], [7.684, 0.842, 23.456], [4.834, 6.09, 21.448], [2.112, 6.091, 21.643], [0.997, 4.342, 21.935], [4.546, 5.744, 18.691], [0.823, 9.45, 16.947], [6.138, 0.972, 15.89], [8.83, 6.088, 23.03], [4.874, 4.345, 23.407], [0.804, 7.759, 19.766], [9.089, 9.439, 18.483], [-0.376, 7.844, 23.397], [2.478, 6.135, 18.079], [2.289, 5.06, 15.447], [0.997, 7.842, 21.927], [8.244, 4.216, 16.11], [7.682, 4.342, 23.459], [6.193, 7.886, 19.827], [-0.377, 4.337, 23.405], [7.111, 9.546, 15.243], [9.76, 1.948, 18.403], [1.723, 6.798, 16.306], [7.978, 0.703, 18.513], [3.045, 9.7, 18.685], [6.246, 7.837, 21.929], [5.581, 7.015, 14.89], [2.11, 2.594, 21.647], [6.291, 9.905, 17.712], [3.712, 3.784, 18.655], [5.094, 2.406, 14.807], [-0.415, 2.584, 21.449], [5.412, 2.716, 19.296], [7.364, 6.088, 21.637], [8.447, 6.885, 14.555], [4.831, 2.6, 21.448], [6.247, 0.842, 21.929], [2.11, 9.593, 21.636], [1.024, 9.556, 18.93], [4.873, 0.843, 23.396], [5.514, 8.435, 16.206], [4.957, 9.421, 19.227], [7.684, 7.835, 23.456], [1.208, 4.203, 19.879], [7.359, 2.594, 21.642], [2.433, 7.846, 23.454], [8.974, 5.457, 18.975], [3.58, 2.593, 23.033], [-0.034, 6.936, 17.258], [0.994, 0.842, 21.929], [7.388, 2.698, 18.837], [2.433, 0.84, 23.455], [0.325, 4.159, 17.582], [-0.418, 9.593, 21.443], [4.874, 7.842, 23.4], [6.938, 5.801, 15.561], [0.538, 5.843, 19.014], [2.433, 4.345, 23.464], [3.582, 6.092, 23.033], [8.846, 3.76, 17.92], [4.833, 9.588, 21.44], [6.052, 0.725, 19.788], [1.154, 0.859, 19.754], [5.917, 4.61, 19.734], [-0.411, 6.087, 21.45], [7.979, 1.217, 16.678], [-0.376, 0.837, 23.403], [7.356, 9.589, 21.647], [5.218, 2.002, 17.386], [1.878, 10.371, 13.795], [4.652, 7.715, 17.883], [2.208, 1.936, 17.019], [2.081, 8.297, 13.326], [4.246, 4.585, 13.912], [7.378, 7.306, 16.958], [2.445, -0.038, 15.931], [3.782, 3.42, 16.478], [1.403, 1.492, 12.476], [5.364, 5.129, 16.968], [8.774, 3.169, 14.146], [9.864, 2.826, 10.525], [0.477, 7.142, 14.537], [6.804, 4.268, 13.917], [8.137, 7.47, 19.051], [9.294, 8.578, 16.104], [4.591, 10.176, 15.686], [2.838, 8.151, 15.39], [7.36, 9.692, 12.627]]}, "run_times": ["melt and quench of 2 cells with the learned potential PET-MAD, 64 runs (164 atoms): 2,638 to 8,267 s each on 4 vCPUs (AMD EPYC, Intel Xeon).", "r²SCAN relaxation, 128 runs (164 atoms): 107 to 719 s each on 16 vCPUs (AMD EPYC, Intel Xeon).", "HSE06 single point, 4 runs (164 atoms): 399 to 619 s each on 16 vCPUs (AMD EPYC, Intel Xeon)."]}